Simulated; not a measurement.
{"film": "amorphous Ga–Zn oxide (Ga:Zn = 1:1)", "defect": "an oxygen vacancy", "method": "Plane-wave PAW DFT in VASP 6.6.1, with the potentials In_d, Ga_d_GW, Zn, O and H, at 450 eV, in a periodic amorphous cell of about 72 metal atoms, made self-consistent at the one k-point (¼, ¼, ¼). Each run begins with a rough one in PBEsol, which in a charged cell gives a BRMIX warning, as it starts from neutral atoms. Every run is a single point at a structure that r²SCAN relaxed in our DFT code, in a cell that a learned potential had quenched. A defect's structure is a minimum from a search about one site. It needn't be the lowest there, nor its charge the stable one. The cell has one defect for about 100 O, and a uniform background cancels any charge. Its O are matched to the perfect film's by the least movement, which also names any vacant site, and a distance from the defect is from the nearest of that site and its H. r²SCAN and LAK are meta-GGAs, and HSE06 is a screened hybrid. A quadrupole coupling, as NMR sees it, is C_Q = eQV_zz/h, where V_zz is the largest principal value in size of the electric field gradient at the nucleus, with the atoms at rest and no spin. η is that tensor's asymmetry, from 0 to 1, and near 1 the sign of C_Q means little. Q is 2.85783 for ²H, −25.58 for ¹⁷O, 772 for ¹¹⁵In, 107 for ⁷¹Ga and 122 for ⁶⁷Zn, in mb (Pyykkö, Mol. Phys. 116, 1328, 2018), the last good to 8%. The cores are frozen, so their polarisation is left out. The atoms described are any H, any hydroxyl's O, the nearest metal to any H on metal and, where electrons are trapped, the nearby metal or pair of metals whose spheres gain most s electrons in r²SCAN. Beside an H, those must also match the metals that hold the electrons in our DFT code. If that leaves no O or no metal, the most changed one is added, which is that within 4 Å whose 1s level the defect moves most, up or down. In, Ga and Zn count as bonded to O within 2.65, 2.35 and 2.5 Å, and to H within 2.45, 2.2 and 2.25, and H to O within 1.3.", "film's_making": "The film is modelled by 8 cubic, periodic and stoichiometric cells of 162 atoms, with no surface and no hydrogen of their own. A learned potential cooled each from a melt, at 10 K/ps from 1,900 to 700 K, at no pressure. r²SCAN relaxed the cells to zero pressure, though a cube keeps a shear stress of about 1 GPa, and aged them: it put a vacancy (neutral, and +2) or a proton at each O, or a hydride beside each metal atom, relaxed, undid that and relaxed again, and kept any form that was over 0.04 eV lower with no O–O or metal–metal bond. A wider search can still find lower ones. A sputtered or ALD film isn't made so, and its structure may differ.", "known_errors": "Against PySCF's r²SCAN with all electrons in 11 small molecules, the gradients at In, Ga and Zn were on average 10 to 12% too small with the usual potentials, and 2 to 4% with semicore ones, which free the next s and p shells. With either they were about 4% too small at O, and 3% too large at H. In four cells of amorphous InGaZnO₄, semicore potentials raised In's by 10%, Ga's by 9% and Zn's by 4%. No value here is corrected for that. In five defects' cells with the usual potentials, a cutoff of 600 eV or four k-points moved an element's in r²SCAN by under 1% on average. No larger cell was tried, and no second code has repeated a film.", "lab_check": "Against seven measured couplings of Zn, Ga and O in crystalline oxides and hydroxides, r²SCAN's median miss was 20%, which misses our bar of 15%, LAK's 20% and HSE06's 18%. r²SCAN's were 20 to 26% too small at three Ga, 43% at the one Zn, and up to 17% too large at three O. With semicore potentials, which we tried afterwards, its median miss was 18%. We found none at In or H, or in a film.", "series": "Quadrupole couplings: oxygen vacancies in amorphous Ga–Zn oxide (Ga:Zn = 1:1)", "cell": {"name": "cell 4, site 82", "atoms_with_no_defect": "Ga36 Zn36 O90", "side_Å": 12.64, "film's_density_g/cm³": 5.17}, "charge": "+2", "metals_about_the_vacant_site_in_the_perfect_film": "Ga2Zn", "atoms_within_4_Å_of_the_defect_or_described_below,_by_their_numbers_in_this_cell,_xyz_in_Å": "the vacant site: 0.00 0.00 0.00; Zn 43: -0.86 0.25 -1.24; O 111: -0.84 -1.40 -0.39; Ga 20: 0.12 -1.73 1.11; O 155: 1.51 -1.14 -1.73; O 136: -0.08 -0.57 2.55; O 148: -0.26 2.14 1.57; O 99: -0.07 2.39 -1.24; Ga 32: 0.93 2.72 0.32; O 91: -2.70 1.10 -0.95; Zn 58: -0.02 -2.43 -1.94; O 118: -0.44 0.46 -3.10; O 159: 2.55 1.95 0.18; O 96: 1.77 -2.59 0.97; Ga 12: 1.37 0.09 -3.02; Ga 16: 0.39 1.13 3.15; Ga 35: -1.89 2.77 -1.41; O 121: -1.02 -2.92 2.02; Zn 65: -2.07 -1.50 2.83; Zn 59: -3.67 0.93 0.70; Zn 50: 3.26 -1.67 -1.33", "about_this_form": ["The film doesn't go back once this defect is undone, so its changes include a lasting rearrangement."], "nuclei": [{"nucleus": "¹⁷O of atom 136", "is": "the most changed O within 4 Å", "neighbours_(and_how_many_O_each_metal_has)": "Ga at 1.86 Å (4 O), Ga at 1.86 Å (5 O), Zn at 2.21 Å (4 O), Zn at 2.27 Å (5 O)", "from_the_defect_Å": 2.61, "in_the_perfect_film": "Ga at 1.83 Å (4 O), Ga at 1.83 Å (4 O), Zn at 1.99 Å (4 O)", "moved_from_there_Å": 0.55, "in_the_perfect_film_in_r²SCAN": {"C_Q_MHz": -4.78, "η": 0.98}, "C_Q_MHz": {"r²SCAN": -3.67, "LAK": 3.48, "HSE06": -3.9}, "η": {"r²SCAN": 1.0, "LAK": 0.95, "HSE06": 0.95}}, {"nucleus": "⁶⁷Zn of atom 43", "is": "the most changed metal within 4 Å", "neighbours": "O at 1.86, 1.92, 2.05 and 2.28 Å; nearest metal Ga at 2.73 Å", "from_the_defect_Å": 1.53, "in_the_perfect_film": "O at 1.86, 1.93, 1.97 and 2.00 Å; nearest metal Zn at 2.93 Å", "moved_from_there_Å": 0.76, "in_the_perfect_film_in_r²SCAN": {"C_Q_MHz": -13.8, "η": 0.64}, "C_Q_MHz": {"r²SCAN": 34.6, "LAK": 35.1, "HSE06": 35.2}, "η": {"r²SCAN": 0.9, "LAK": 0.88, "HSE06": 0.94}}], "other_atoms_within_4_Å": {"columns": "the atom (and its neighbours), its distance from the defect in Å, C_Q in MHz in the perfect film in r²SCAN, the same here in r²SCAN, LAK and HSE06, and η here in r²SCAN", "rows": ["O 111 (GaZn2) 1.68 4.97 4.63 4.41 4.72 0.60", "Ga 20 (4 O) 2.06 13.5 14.9 15.0 15.7 0.82", "O 155 (GaZn2) 2.56 5.46 3.70 3.42 3.84 0.45", "O 148 (Ga2Zn) 2.67 4.95 4.85 4.54 5.02 0.09", "O 99 (Ga2Zn2, was Ga2Zn) 2.70 5.59 -3.47 -3.31 -3.60 0.88", "Ga 32 (4 O) 2.89 9.9 -17.5 -17.6 -18.5 0.72", "O 91 (Ga2Zn2) 3.06 1.63 2.14 2.01 2.22 0.65", "Zn 58 (4 O) 3.11 -18.1 18.8 19.4 19.2 0.02", "O 118 (GaZn3) 3.17 3.25 3.08 2.97 3.16 0.72", "O 159 (GaZn2) 3.22 5.11 4.87 4.39 5.08 0.60", "O 96 (Ga3) 3.28 5.09 5.61 5.31 5.75 0.42", "Ga 12 (4 O) 3.31 18.8 12.2 12.3 12.8 0.91", "Ga 16 (5 O, was 4 O) 3.37 -12.2 19.3 19.7 20.0 0.37", "Ga 35 (4 O) 3.64 13.4 -16.7 -16.8 -17.6 0.69", "O 121 (Ga2Zn) 3.69 5.82 5.12 4.75 5.31 0.53", "Zn 65 (4 O) 3.81 21.2 30.6 31.2 31.0 0.47", "Zn 59 (4 O) 3.85 -31.0 -28.3 -28.5 -29.8 0.46", "Zn 50 (4 O) 3.90 35.3 36.3 37.1 36.9 0.57"]}, "run_times": ["r²SCAN ground state, with core levels and field gradients, in VASP, 2 runs (161 to 162 atoms): 352 to 529 s each on 16 vCPUs (AMD EPYC).", "LAK ground state, with core levels and field gradients, in VASP (161 atoms): 561 s on 16 vCPUs (AMD EPYC).", "HSE06 ground state, with core levels and field gradients, in VASP (161 atoms): 3,676 s on 16 vCPUs (AMD EPYC)."]}